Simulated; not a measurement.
{"formula": "Cs2U3TaO12", "space_group": "C2/m", "property": "Bader charges", "method": {"name": "r²SCAN+U (U = 1 eV on uranium), with Bader's analysis of the density", "program": "our DFT code", "known_error": "In our tests on over 100 crystals, our DFT code's and VASP's mean charges of an element differed by 0.01 e in the median, and by about 0.3 e at most, in perchlorates, where our DFT code's match a calculation with all the electrons."}, "notes": ["Sites are numbered by element in the order of the structure's list, and are given only where an element's atoms differ by 0.05 e or more.", "A Bader charge is not an oxidation state: in a salt it's usually smaller, and in an alloy it also counts how the atoms share the space.", "Our own script averages the atoms' charges, and gives any maximum of the density on a bond between two like atoms of a non-metal or metalloid to those atoms.", "The values leave out spin–orbit coupling.", "The remaining notes are on the crystal's structure and ground state.", "The ground state's moments on uranium are the spins alone, without the orbital moments that spin–orbit coupling brings. The real moments on uranium, and their order, may be quite different, or they may vanish.", "In our tests on UO₂, CeO₂ and CeF₃, the gap in r²SCAN+U was about 1 to 3 eV too narrow (against the measured gaps in Chen and Kaltsoyannis, J. Phys. Chem. C 126, 11426, 2022; Lukens et al., Chemical Science, 2023; and Itoh et al., Journal of Luminescence, 2009).", "With spin–orbit coupling a gap in r²SCAN+U is usually too narrow, so it needn't be nearer the real one than the gap without.", "r²SCAN+U can choose the wrong magnetic order, or give one to a crystal that really has none.", "With a U, an order of the f orbitals can distort a crystal far more than it really does."], "caution": "The crystal's structure or ground state is in some doubt; see the notes after the results.", "structure": {"cell": {"a": 13.197, "b": 7.923, "c": 7.645, "beta": 123.48}, "sites": [["Cs", "4i", 0.3711, 0, 0.1286], ["U", "2a", 0, 0, 0], ["U", "4f", 0.25, 0.25, 0.5], ["Ta", "2c", 0, 0, 0.5], ["O", "4i", 0.0615, 0, 0.8019], ["O", "4i", 0.3177, 0, 0.5566], ["O", "8j", 0.1195, 0.1788, 0.5563], ["O", "8j", 0.1326, 0.1971, 0.1878]], "relaxed_in": "r²SCAN+U (U = 1 eV on uranium)", "starting_structure": "a calculated one from the Alexandria database"}, "values": {"mean_charges_e": {"Cs": 0.92, "U": 3.01, "Ta": 3.07, "O": -1.16}, "charges_of_unlike_sites_e": {"U1": 2.89, "U2": 3.07, "O1": -1.2, "O2": -1.13, "O3": -1.18, "O4": -1.14}, "mean_basin_volumes_Å3": {"Cs": 40.7, "U": 14.7, "Ta": 9.0, "O": 16.5}}, "ground_state": {"method": "r²SCAN+U", "program": "our DFT code", "energy_above_hull_meV_per_atom": 5, "magnetic_order": "antiferromagnetic", "kind_of_order_is_decided_in_this_method": false}, "notes_on_the_results": {"notes": ["The remaining notes are on the crystal's structure and ground state.", "The crystal's relaxation began in space group R-3m with 18 atoms in the primitive cell, and didn't keep that symmetry.", "The magnetic order is undecided, since the lowest states are too close to rank with confidence. The spins lie 7.6 Å or more apart and hardly couple, so they would be paramagnetic at all but the lowest temperatures.", "The ground state's band edges weren't searched for again with spin–orbit coupling, so its gap with that may be too wide."]}, "run_times": {"this_property": ["Our DFT code, r²SCAN+U single point with Bader charges (36 atoms, 64 k-points, spin-polarised): 2.6 min on 16 vCPUs (Intel Xeon)."]}}